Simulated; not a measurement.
{"formula": "LuBi3O4Cl4", "space_group": "Amm2", "property": "relaxed structure and formation energy", "method": {"name": "r²SCAN+rVV10", "program": "dft", "known_error": "On layered crystals in our tests, it missed measured formation enthalpies by 0.08 eV per atom and volumes by 1.9% on average. Its competing phases and elements may have used any of our builds. Put on one zero, their energies agreed within 0.13 meV per atom in nine of ten, but about one magnetic run in fifty ended in another state."}, "notes": ["The values with spin–orbit coupling rest on a further run, with no atom moved. All the others leave it out. In our tests on four compounds of Pb, formation energies lay 0.12 eV per atom below measured enthalpies on average without the coupling, and 0.03 below with it.", "The hull is built from a list of measured and predicted phases of these elements, in the same method. Most of those were relaxed by a learned potential and then loosely by DFT, which in a few left the potential's cell as it was.", "Without spin–orbit coupling, which lowers free atoms of Tl, Pb, Bi and Po, the cohesive energy is too high.", "A label such as Bi1 counts that element's sites, in the structure's order.", "Our list of phases has no other structure of this formula, so none was compared.", "Without spin–orbit coupling, a wide gap in r²SCAN+rVV10 of an oxide of Bi is typically within about 10% of the measured edge of absorption.", "With spin–orbit coupling a gap in r²SCAN+rVV10 is usually too narrow, so it needn't be nearer the real one than the gap without."], "structure": {"cell": {"a": 3.809, "b": 7.727, "c": 14.831}, "sites": [["Lu", "2a", 0, 0, 0], ["Bi", "2a", 0, 0, 0.4967], ["Bi", "4e", 0.5, 0.2467, 0.164], ["O", "2b", 0.5, 0, 0.0814], ["O", "2b", 0.5, 0, 0.5781], ["O", "4d", 0, 0.25, 0.0778], ["Cl", "2a", 0, 0, 0.2611], ["Cl", "2a", 0, 0, 0.7539], ["Cl", "4e", 0.5, 0.2184, 0.9097]], "relaxed_in": "r²SCAN+rVV10", "before_relaxation": {"source": "a calculated one, made by putting other elements into a structure from the Materials Project or the Crystallography Open Database and relaxing it with the learned potential PET-OMat", "space_group": "Amm2", "cell": {"a": 3.801, "b": 7.787, "c": 16.741}, "sites": [["Lu", "2a", 0, 0, 0], ["Bi", "2a", 0, 0, 0.4941], ["Bi", "4e", 0.5, 0.2469, 0.1459], ["O", "2b", 0.5, 0, 0.0709], ["O", "2b", 0.5, 0, 0.5684], ["O", "4d", 0, 0.2498, 0.0672], ["Cl", "2a", 0, 0, 0.235], ["Cl", "2a", 0, 0, 0.7301], ["Cl", "4e", 0.5, 0.214, 0.9136]]}}, "values": {"formation_energy_eV_per_atom": -1.985, "energy_above_hull_meV_per_atom": 7, "cohesive_energy_eV_per_atom": 4.39, "band_gap_eV": 3.25, "gap_is_direct": true, "least_direct_gap_eV": 3.25, "density_g_per_cm3": 7.67, "volume_Å3_per_atom": 18.19, "magnetic_order": "none", "formation_energy_with_spin_orbit_eV_per_atom": -1.867, "band_gap_with_spin_orbit_eV": 2.8, "least_direct_gap_with_spin_orbit_eV": 2.8, "dimensions_of_bonding": 2, "is_polar": true, "nearest_neighbours_Å": {"Bi–O": 2.25, "Lu–O": 2.25, "Lu–Cl": 2.88, "Bi–Cl": 3.04}, "neighbours": {"Lu": "4 O at 2.25 Å, 5 Cl (4 at 2.88 and 1 at 3.65 Å) and 4 Bi at 3.63 Å [1 more Cl at 3.87 Å]", "Bi1": "4 O (2 at 2.25 and 2 at 2.28 Å) and 5 Cl (4 at 3.17 and 1 at 3.49 Å) [1 more Cl at 3.81 Å]", "Bi2": "4 O (1 at 2.27, 2 at 2.29 and 1 at 2.34 Å) and 4 Cl (2 at 3.04 and 2 at 3.06 Å) [1 more Cl at 3.65 Å]", "O1": "2 Lu at 2.25 Å and 2 Bi at 2.27 Å", "O2": "4 Bi (2 at 2.25 and 2 at 2.34 Å)", "O3": "1 Lu at 2.25 Å and 3 Bi (1 at 2.28 and 2 at 2.29 Å)", "Cl1": "5 Bi (4 at 3.06 and 1 at 3.49 Å)", "Cl2": "4 Bi at 3.04 Å and 1 Lu at 3.65 Å", "Cl3": "2 Lu at 2.88 Å (83° apart) and 2 Bi at 3.17 Å"}, "shortest_distances_of_other_pairs_Å": {"Bi–Bi": 3.69, "Lu–Lu": 3.81}, "lowest_mixture_of_other_formulas": [{"formula": "BiOCl", "space_group": "P4/nmm", "share_of_atoms": 0.75, "formation_energy_eV_per_atom": -1.504, "structure_is_from": "the Materials Project"}, {"formula": "LuOCl", "space_group": "R-3m", "share_of_atoms": 0.25, "formation_energy_eV_per_atom": -3.455, "structure_is_by_analogy": true}], "energy_above_that_mixture_meV_per_atom": 7}, "notes_on_the_results": {"notes": ["DFT reaches this structure both by itself and after a learned potential has taken the relaxation's first steps. No distortion of lower symmetry was looked for, except any that an order of spins or orbitals brings, so the crystal may be unstable against one.", "Through its 4 O and 5 Cl, Lu shares faces with 2 Lu and 2 Bi, edges with 4 Bi, and corners with 8 Bi. Through its 4 O and 5 Cl, Bi1 shares faces with 2 Lu and 2 Bi, edges with 4 Bi, and corners with 4 Lu and 4 Bi. Through its 4 O and 4 Cl, Bi2 shares faces with 4 Bi, edges with 2 Lu and 2 Bi, and corners with 2 Lu and 6 Bi.", "The strongest bonds, judged by their lengths, form layers, and the shortest contact between those is Cl–Cl at 3.44 Å.", "The formation energy is relative to hcp Lu (ferromagnetic in r²SCAN+rVV10, unlike the real metal; the moments lower that metal by about 25 meV per Lu atom), rhombohedral Bi, O₂ molecules and Cl₂ molecules.", "No moments survive from a start with parallel spins.", "The band gap is direct, at the zone-boundary point k = (0, 0, 1). Here k is in the reciprocal axes of the conventional cell."]}, "run_times": {"relaxation_and_ground_state": ["r²SCAN+rVV10 single point, 3 runs (12 atoms): from 11 s (32 k-points) to 27 s (40 k-points, spin-polarised) on 4 vCPUs (Intel Xeon), summing to 64 s.", "r²SCAN+rVV10 relaxation, 2 runs (12 atoms): 8 s (54 k-points, 8 steps) and 11 s (192 k-points, 2 steps) on 16 vCPUs.", "r²SCAN+rVV10 relaxation, 2 runs (12 atoms): 17 s (32 k-points, 4 steps) and 21 s (24 k-points, 7 steps) on 4 vCPUs (Intel Xeon).", "r²SCAN+rVV10 single point with band energies (12 atoms, 54 k-points, bands at 56 k-points): 8 s on 16 vCPUs (AMD EPYC).", "r²SCAN+rVV10 single point with band energies (12 atoms, 54 k-points, bands at 4 k-points): 13 s on 4 vCPUs (Intel Xeon).", "r²SCAN+rVV10+SOC single point with band energies, 2 runs (12 atoms, 32 k-points): 7 s (bands at 9 k-points) and 9 s (with a search for the band edges over many further k-points) on 16 vCPUs (AMD EPYC).", "Together these used 19 vCPU-minutes."]}}